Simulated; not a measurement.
{"material": "monolayer MoSi₂N₄ on Ni(110)", "family": "contacts to monolayer semiconductors", "design": {"channel": "MoSi2N4", "contact": "Ni", "face": "(110)"}, "method": "r²SCAN+rVV10 with PAW at 420 eV and 0.1 eV of Gaussian smearing relaxes one sheet on a slab at least 6.5 Å thick, from a structure that the learned potential PET-MAD has chosen and relaxed. A metal's values are the mean of two thicknesses. The free sheet's band edges are HSE06's, with spin–orbit shifts from r²SCAN in VASP.", "check_against_measurements": {"summary": "Against published spectra of 18 monolayers on clean conductors (such as those of Bruix et al.), hole barriers were 0.20 eV off (root mean square, and 0.64 at worst), and the change from one channel to another 0.13 eV off, while three monolayer transistors' electron barriers (Xing et al. and Liu et al.) were 0.16 to 0.63 eV under the calculated ones. The change from one contact to another is much less sure: in those spectra it was 0.23 eV off, no better than predicting no change (0.20), and in devices, mostly of thicker flakes that were calculated as one sheet, it was 0.34 eV off against 0.42, a gain that rests on one laboratory's series, with only 5 of 14 large calculated changes measured at half their size or more. One more measured contact gave no result, as its relaxation didn't settle. A later comparison, with one spectrum each of MoSSe, WSSe, PtTe₂, phosphorene, arsenene and PbI₂ (such as that of Sakano et al.), was worse: their hole barriers were 0.38 eV off (0.73 for phosphorene), and a change of channel 0.41 eV, against 0.73 for predicting none. Beyond those, only the dichalcogenides of Mo and W, PtSe₂, InSe and GaSe were compared. The other properties, the metallic compounds and most of the other contacts weren't.", "properties": {"electron barrier": {"bar": "missed, with an error of 0.23 eV in a change of contact in spectra, against 0.20 for predicting no change, though it met the bar in devices and, over all the spectra, for a change of channel", "least_change_taken_as_resolved": "0.45 eV"}, "hole barrier": {"bar": "missed, with an error of 0.23 eV in a change of contact in spectra, against 0.20 for predicting no change, though it met the bar in devices and, over all the spectra, for a change of channel", "least_change_taken_as_resolved": "0.45 eV"}}, "failed": {"a barrier's change between two contacts, against spectra": "an error in a change of 0.23 eV, against a bar of 0.40 and 0.20 for predicting no change, though it beat that against devices"}}, "no_result": "The electrons did not reach self-consistency.", "run_times": ["starting structure from the learned potential PET-MAD, 2 runs (91 to 97 atoms): 90 to 134 s each on 16 vCPUs (AMD EPYC).", "r²SCAN+rVV10 relaxation in our DFT code, 3 runs (91 to 97 atoms): 2,852 to 34,843 s each on 60 vCPUs (AMD EPYC).", "a step, with no result: 5,269 s on 60 vCPUs (AMD EPYC).", "r²SCAN+rVV10 single points on the whole and its two parts in our DFT code (91 atoms): 3,211 s on 60 vCPUs (AMD EPYC)."]}